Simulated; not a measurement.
{"formula": "PuAs", "space_group": "Fm-3m", "property": "magnetic ground state among collinear orders", "method": {"name": "r²SCAN+rVV10", "program": "dft", "known_error": "On compounds of Ce, Yb and the actinides in our tests, it told rightly whether a magnet has a net moment or is an antiferromagnet in 29 of 41, and gave moments to 30 of 43 that have no magnetic order."}, "notes": ["The moments are spins alone, and a site's is that within a sphere whose radius is about 0.4 of its atom's shortest bond.", "The values with spin–orbit coupling rest on a further run, with no atom moved and the spins started along c. All the others leave it out.", "A partly filled 5f shell has several states in r²SCAN, and a calculation can end in one that is up to 0.1 eV per atom above the lowest, with another gap and another ranking of the magnetic orders. In our tests, r²SCAN's volumes for metals with moments on plutonium ran from 6% too small to 10% too large.", "The moments on plutonium are the spins alone, without the orbital moment, which opposes the spin and is usually as large or larger. The real moments on plutonium, and their order, may be quite different, and in many such metals they vanish. With five 5f electrons plutonium's real moment is about 1 μB at most, and with six it is zero, so a larger spin here doesn't mean a larger real moment.", "DFT can miss strong correlation in the 5f bands of plutonium, so the real states at the Fermi level may be quite different.", "r²SCAN+rVV10 can give a metal moments that are too large, or that the real one lacks, and can choose the wrong order."], "caution": "Some of these results are doubtful; see the notes after them.", "values": {"magnetic_order": "antiferromagnetic", "kind_of_order_is_decided_in_this_method": true, "net_moment_μB_per_formula_unit": 0.0, "site_moments_μB": {"Pu": [4.79, -4.79]}, "with_spin_orbit": {"sizes_of_spin_moments_μB": {"Pu": 4.59}}, "without_it_on_the_same_k_points": {"sizes_of_spin_moments_μB": {"Pu": 4.79}}, "list_of_orders": [{"order": "the ground state's order (spins opposed in 2/3 of the Pu–Pu pairs at 4.15 Å and 1/3 at 5.87 Å)", "energy_meV_per_magnetic_atom": -9.4}, {"order": "parallel spins", "energy_meV_per_magnetic_atom": 0}, {"order": "spins opposed in half of the Pu–Pu pairs at 4.15 Å and all at 5.87 Å", "energy_meV_per_magnetic_atom": 1.6}, {"order": "spins opposed in 2/3 of the Pu–Pu pairs at 4.15 Å and none at 5.87 Å", "energy_meV_per_magnetic_atom": 30}]}, "measured": ["The measured magnetic order is ferromagnetic, by neutron diffraction, on a single crystal, at low temperature (Burlet et al., Physical Review B, 1984).", "The measured ordered moment of its Pu atoms is 0.75 μB, at a low temperature, by neutron diffraction, on a single crystal (Burlet et al., Physical Review B, 1984). In Pu the orbital moment opposes the spin and is often the larger, so the measured moment can't be compared with a calculated spin, and any nearness of the two is chance.", "A real order can be non-collinear, or repeat over a longer distance than any of the few arrangements that are calculated.", "An ordered moment that is measured by neutrons includes the orbital part, and in an antiferromagnet is lowered by zero-point fluctuations of the spins, while a calculated one is the spin within a sphere.", "Measured: saturation moment per atom 0.335 μB.", "Measured: saturation moment per atom 0.175 μB.", "Measured: saturation moment per atom 0.175 μB (NaCl type, extrapolated to 0 K)."], "structure": {"cell": {"a": 5.924}, "sites": [["Pu", "4a", 0, 0, 0], ["As", "4b", 0.5, 0.5, 0.5]], "relaxed_in": "r²SCAN+rVV10", "starting_structure": "a calculated one from the Materials Project"}, "ground_state": {"method": "r²SCAN+rVV10", "program": "dft", "energy_above_hull_meV_per_atom": 0}, "notes_on_the_results": {"notes": ["By their coarse meshes of k-points, the list's energies can be several meV off.", "Spins are opposed in 2/3 of the Pu–Pu pairs at 4.19 Å and in 1/3 at 5.92 Å.", "This is the lowest state found from four collinear starts. The list's distances and energies, per Pu, are from rougher runs with fewer k-points, on the structure to which parallel spins first relaxed. With the two compared states relaxed and with the full k-points, this state lies 7.2 meV per Pu below parallel spins.", "Parallel spins gain 11.7 meV per Pu by a distortion that changes the crystal's symmetry, to which an opposed order led, and the comparison allows for that. Much of that gain may come from another filling of the f orbitals, and not from the atoms' moves.", "In its magnetic order, a distortion strains the crystal by up to 0.2%, which is averaged out in the structure that is given."]}}